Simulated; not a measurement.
{"formula": "Mg8RuIn2", "space_group": "Immm", "property": "Bader charges", "method": {"name": "r²SCAN, with Bader's analysis of the density", "program": "our DFT code", "known_error": "In our tests on over 100 crystals, our DFT code's and VASP's mean charges of an element differed by 0.01 e in the median, and by about 0.3 e at most, in perchlorates, where our DFT code's match a calculation with all the electrons."}, "notes": ["A Bader charge is not an oxidation state: in a salt it's usually smaller, and in an alloy it also counts how the atoms share the space.", "Our own script averages the atoms' charges, and gives any maximum of the density on a bond between two like atoms of a non-metal or metalloid to those atoms.", "Electrons between the atoms, as in an electride, count as an atom's unless the density has a maximum there."], "structure": {"cell": {"a": 4.709, "b": 7.021, "c": 14.079}, "sites": [["Mg", "4g", 0, 0.2302, 0], ["Mg", "4i", 0, 0, 0.1722], ["Mg", "8l", 0, 0.2373, 0.3655], ["Ru", "2b", 0, 0.5, 0.5], ["In", "4j", 0.5, 0, 0.3167]], "relaxed_in": "r²SCAN", "starting_structure": "a calculated one from the Alexandria database"}, "values": {"mean_charges_e": {"Mg": 1.4, "Ru": -5.71, "In": -2.76}, "mean_basin_volumes_Å3": {"Mg": 8.2, "Ru": 64.9, "In": 51.2}}, "ground_state": {"method": "r²SCAN", "program": "our DFT code", "energy_above_hull_meV_per_atom": 38, "magnetic_order": "none"}, "notes_on_the_results": {"notes": ["The remaining notes are on the crystal's structure and ground state.", "The crystal's relaxation began in space group C2/m with 11 atoms in the primitive cell, and ended within 0.03 Å of the higher symmetry of space group Immm."]}, "run_times": {"this_property": ["Our DFT code, r²SCAN single point with Bader charges (11 atoms, 384 k-points): 20 s on 16 vCPUs (AMD EPYC)."]}}